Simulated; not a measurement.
{"what": "One Xe atom of 14.3 eV hits bare Pt(111), at 45° from the normal, as an ion from a plasma would", "aimed_at": "point 22 of an evenly scattered sequence, travelling at 34° from the x axis", "series": "Other records change one of the energy, the projectile, the angle, the aim and the surface.", "method": "Born–Oppenheimer dynamics on r²SCAN forces from plane-wave PAW DFT in VASP, at a cutoff of 400 eV, with the PAW files Pt and Xe_GW, the Γ point, Gaussian smearing of 0.2 eV and no dipole correction. Our script moved the atoms by velocity Verlet, with a varying time step. The slab was relaxed in r²SCAN, to forces of 0.02 eV/Å, and starts at rest, with no thermal or zero-point motion. The Xe arrives as a neutral atom with 14.3 eV far from the surface, and stands for an ion that has been neutralised on its way in. The atoms at the slab's back are on weak springs, with friction and a mass of at least 16 daltons, so that they take up the shock as a deep solid would. Atoms over 5.5 Å to the side of the first contact have a weaker friction, which takes up what would have spread sideways, unless the projectile has touched them or they're off their sites. Spin-polarised states are tried as atoms come loose, but only for H and for those with two or more unpaired electrons when free, and not always for fast ones, which can be taken out from 1 Å beyond a bond's length. If a trial's state is lower, and the atom or group that gains the moment is loose, that gets the difference back as motion, having been pulled back by too high a state. Otherwise the difference is lost. Whatever comes clear of the slab is taken out of the cell, and its energy is corrected for the rest of its way by calculating it and the slab apart. The run ends 60 fs after the last atom had 1 eV or was on its way out, or at a limit of time or steps. It goes on for up to 510 fs after the hardest collision while a halogen, or a projectile heavier than He, is driven in and most of the energy is potential, since it may then rebound. If a bond has changed, an atom other than H is over 2 Å from its place, or the slab has gained or lost an atom, it's then relaxed with its back held, which is a sudden quench.", "surface": "The slab was cut from the bulk crystal, with 5 atomic layers. The lowest 2 are held at the bulk's places. For this impact it was repeated sideways, to 2.33 times the area. The cell is Pt₁₄₀, over 187 Å², and 9.0 Å thick. Here only 28 atoms count as its back, and the rest are free.", "known_errors": "This is one trajectory, and no yield or mean. The first collision changes smoothly with the aim and the energy, but what leaves and what damage stays can change wholly with a shift of a few tenths of an Å, as a real surface's vibrations would bring. The surface is undamaged, where one under a plasma is soon disordered. The electrons stay in their ground state, so an ion's neutralisation energy and any heating of the electrons are left out. The usual cells' sizes and frictions were tested with the learned potential NEP89 and a ZBL repulsion, on 780 impacts of Ar at 25 to 75 eV on 13 surfaces, against cells of about 800 to 1,500 atoms, which for the amorphous ones were wider but no deeper. The projectile's fate was the same in 97%, and the energy that it kept differed by a mean 0.4% of the impact's. Where either cell lost an atom off its top, both lost as many in about 70%. The counts of broken bonds differed by 28% of their mean. In r²SCAN this method passed our check against measured scattering and trapping of noble gases on Pt and W, which doesn't test damage or sputtering. For Xe of 4 to 14 eV on Pt(111), the 89 of 96 trajectories that left at the measured angles lost a mean 47% of their energy, against 53% measured at 800 K (Rettner, Barker and Bethune, Phys. Rev. Lett. 67, 2183 (1991), read off a later replot). Their mean error was 11% of the loss, and 34% of its larger changes, of which 94% had the right sign. That met the mark that we had set beforehand. Of He atoms of 8, 15 and 25 eV on W(100), in a narrower cell of 64 atoms with the c(2×2) reconstruction, 0 of 32, 4 of 32, 9 of 32 weren't reflected, which a thin slab and a short run overstate, against 1%, 6%, 20% measured (van Gorkum and Kornelsen, Radiat. Eff. 52, 25 (1980)). That met the mark that we had set beforehand.", "depths": "Depths count down from the host's top, which is the highest atom of its own elements in the slab at rest, outside any loose molecule, and are negative above that. Bonds are judged by distance.", "first_atoms_near_the_line_of_flight_in_r²SCAN": [{"atom": "Pt", "depth_Å": 0.0, "off_the_line_by_Å": 1.72, "bonded_to": "9 Pt", "its_shortest_bond_Å": 2.77, "Bader_charge_e": -0.05}, {"atom": "Pt", "depth_Å": 0.0, "off_the_line_by_Å": 1.99, "bonded_to": "9 Pt", "its_shortest_bond_Å": 2.77, "Bader_charge_e": -0.05}, {"atom": "Pt", "depth_Å": 0.0, "off_the_line_by_Å": 0.58, "bonded_to": "9 Pt", "its_shortest_bond_Å": 2.77, "Bader_charge_e": -0.05}, {"atom": "Pt", "depth_Å": 2.33, "off_the_line_by_Å": 0.57, "bonded_to": "12 Pt", "its_shortest_bond_Å": 2.77, "Bader_charge_e": 0.04}], "outcome_in_r²SCAN": "The Xe is reflected, and keeps 8.90 eV (62.2% of its energy). Nothing else leaves within 323 fs. No bond is left broken or new.", "the_trajectory_in_r²SCAN": {"fs": 323, "steps": 90, "the_projectile's_greatest_depth_Å": -1.68, "its_closest_approaches_Å": {"Pt": 2.11}, "what_came_clear": [{"what": "Xe", "through": "the top", "clear_after_fs": 264, "kinetic_energy_far_away_eV": 8.9, "degrees_from_the_normal": 55, "turned_by_degrees": 82, "cost_of_the_rest_of_its_way_when_taken_out_eV": 0.08}], "greatest_kinetic_energy_of_one_of_the_slab's_atoms_eV": {"Pt": {"in_the_trajectory": 1.9, "from_a_head-on_collision_of_two_free_atoms": 13.75}}, "where_the_energy_is_at_the_end_eV": {"the_motion_of_all_that_left": 8.9, "the_motion_of_all_that_stayed": 2.36, "potential_energy": 1.99, "taken_up_by_friction": 0.98, "lost_by_the_total's_error": 0.07}, "some_steps": {"columns": ["fs", "the projectile's depth, Å", "its kinetic energy, eV", "its nearest atom, Å", "the slab's kinetic energy, eV", "the potential energy, eV"], "rows": [[1.3, -4.3, 14.36, "Pt 4.44", 0.0, -0.06], [16.5, -3.8, 14.4, "Pt 4.08", 0.0, -0.1], [30.6, -3.34, 14.4, "Pt 3.57", 0.0, -0.11], [44.8, -2.88, 14.3, "Pt 3.02", 0.0, -0.01], [59.0, -2.42, 13.76, "Pt 2.51", 0.01, 0.52], [73.9, -2.0, 11.16, "Pt 2.15", 0.21, 2.92], [80.5, -1.87, 9.87, "Pt 2.11", 0.69, 3.75], [90.9, -1.74, 9.28, "Pt 2.24", 1.75, 3.24], [127.8, -1.84, 7.88, "Pt 2.28", 2.72, 3.67], [164.5, -2.54, 8.96, "Pt 3.11", 2.33, 2.93], [218.0, -3.68, 9.06, "Pt 3.96", 1.86, 3.11], [253.7, -4.44, 9.0, "Pt 4.63", 1.78, 3.06], [299.0, null, null, null, 2.2, 2.34]]}}, "the_hardest_collision": {"about": "The step with the greatest force on the projectile, before anything had left. Its potential energy counts from the slab at rest and the projectile far away, and is a single point in each method on r²SCAN's structures. ", "fs": 80.5, "depth_Å": -1.87, "nearest_atom": "Pt", "distance_Å": 2.11, "r²SCAN_force_eV_per_Å": 14.5, "the_projectile's_kinetic_energy_eV": 9.87, "potential_energy_eV": {"r²SCAN": 3.75, "r²SCAN+rVV10": 3.42, "PBEsol": 3.17, "RPBE": 4.57}, "the_methods'_spread": "1.40 eV, which is 10% of the impact's energy", "potential_energy_in_tests_eV": {"r²SCAN with more k-points": 3.76}}, "starting_structure": {"about": "36 atoms at and beneath the first contact, relaxed in r²SCAN. All places are in Cartesian Å, with x and y from the aim, and z from the host's top. The line of flight crosses x = y = 0 at z = 2.00.", "cell": [[14.422, 2.776, 0.0], [-9.615, 11.102, 0.0], [0.0, 0.0, 23.0]], "atoms": ["Pt -0.57 0.39 0.00", "Pt -0.57 -2.39 0.00", "Pt -2.97 -1.00 0.00", "Pt -2.97 1.78 0.00", "Pt 1.83 -3.78 0.00", "Pt 4.24 0.39 0.00", "Pt 1.83 4.55 0.00", "Pt 1.83 -1.00 0.00", "Pt 1.83 1.78 0.00", "Pt -0.57 3.16 0.00", "Pt -2.97 -3.78 0.00", "Pt -0.57 -5.16 0.00", "Pt -5.38 0.39 0.00", "Pt -5.38 -2.39 0.00", "Pt 4.24 -2.39 0.00", "Pt -2.97 4.55 0.00", "Pt -1.37 -1.00 -2.33", "Pt 1.03 0.39 -2.33", "Pt -1.37 1.78 -2.33", "Pt 1.04 -2.38 -2.33", "Pt -3.77 0.39 -2.33", "Pt -1.37 -3.77 -2.33", "Pt -3.77 -2.39 -2.33", "Pt 1.04 3.17 -2.33", "Pt 3.44 -1.00 -2.33", "Pt -3.77 3.17 -2.33", "Pt 3.44 1.78 -2.33", "Pt 1.03 -5.16 -2.33", "Pt -1.37 4.55 -2.33", "Pt -6.18 -1.00 -2.33", "Pt 3.44 -3.77 -2.33", "Pt 0.23 -0.99 -4.62", "Pt -2.17 0.39 -4.62", "Pt -2.17 -2.38 -4.62", "Pt 0.23 1.78 -4.62", "Pt 0.23 -3.77 -4.62"]}, "run_times": ["r²SCAN relaxation in VASP (140 atoms): 4,048 s on 32 vCPUs (AMD EPYC).", "single points of a free atom or molecule in VASP, in several spin states (r²SCAN) (1 atoms): 139 s on 16 vCPUs (AMD EPYC).", "a leg of a r²SCAN trajectory in VASP, 2 runs (141 atoms): 901 to 12,069 s each on 32 vCPUs (AMD EPYC).", "single points in VASP (r²SCAN, r²SCAN+rVV10, PBEsol, RPBE), 2 runs (140 to 141 atoms): 845 to 1,139 s each on 32 vCPUs (AMD EPYC, Intel Xeon).", "single points of a free atom or molecule in VASP, in several spin states (r²SCAN, r²SCAN+rVV10, PBEsol, RPBE) (1 atoms): 111 s on 16 vCPUs (AMD EPYC).", "r²SCAN single point in VASP, with Bader's charges by critic2 (140 atoms): 1,088 s on 32 vCPUs (Intel Xeon).", "single point in VASP (r²SCAN), 2 runs (140 to 141 atoms): 2,270 to 3,274 s each on 32 vCPUs (AMD EPYC)."]}